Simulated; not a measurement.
{"material": "amorphous B₃₇Li₃₂Al₃₁ oxide", "family": "silicate glasses and oxynitrides", "design": {"base": "B", "second": "Al", "second_percent": 31, "third": "Li", "third_percent": 32, "fourth": null, "fourth_percent": 0, "nitrogen": 0}, "nominal_atomic_percent": {"Al": 14.22, "B": 16.97, "Li": 14.68, "O": 54.13}, "method": "One cell of this glass, which learned potentials quenched from the melt and DFT then relaxed. One cell's values scatter about the glass's. Springs kept the hot anions from pairing. So fast a quench leaves more disorder than a real glass has, and the composition may really crystallise or unmix. VASP then calculated the cells in r²SCAN+rVV10 at one k-point, without spin. A cell counts as relaxed if no force is over 0.15 eV/Å. A learned potential proposes how the ions follow a strain or a field, and directions in which it slides are pinned. That can leave one cell's modulus a fifth too high. The moduli are Voigt's averages, an upper bound. Neighbours are counted within 1.32 times the cation's usual distance to its three nearest anions, and their means are over the cations. The mean bond length averages each kind of bond's median. The formation energy is from the elements' crystals and molecules, whose runs had their own cutoff and k-meshes, with no correction. The electrons' responses are plain r²SCAN's. The spectrum is of independent electrons on a finer mesh, with the empty bands raised by HSE06's shift. Tauc's line is fitted where α is 30,000 to 200,000 per cm, and no gap is given where it ends well below the cells' lowest transitions. The index is at 633 nm, from ε∞ in a finite field, with that spectrum's dispersion.", "check_against_measurements": {"summary": "Against measurements on dense films and bulk glasses of oxides and oxynitrides, this method's mean error, and its root-mean-square error in a change, were: density 1% low and 5% (45 cases); Young's modulus 18% low and 21% (29 cases); index 1% high and 3% (34 cases); dielectric constant κ 3% low and 37% (76 cases); Tauc gap 13% low and 23% (31 cases, and 1 with no value). Over amorphous materials of all sorts, they were 1% high and 2% for 50 bond lengths, and 1% high and 13% for 53 coordination numbers. No formation energy or thermal conductivity was compared.", "properties": {"density": {"bar": "met", "least_change_taken_as_resolved": "12%"}, "Young's modulus": {"bar": "missed, with an error in a change of 21% (23% among films), against a bar of 11% and 64% for predicting no change", "least_change_taken_as_resolved": "26%"}, "refractive index": {"bar": "missed, with an error in a change of 4.1% among films, against a bar of 3.5% and 19% for predicting no change", "least_change_taken_as_resolved": "7%"}, "dielectric constant κ": {"bar": "missed, with an error in a change of 37% (45% among films), against a bar of 15% and 90% for predicting no change", "least_change_taken_as_resolved": "57%"}, "Tauc gap": {"bar": "missed, with an error in a change of 23%, against a bar of 9% and 39% for predicting no change", "least_change_taken_as_resolved": "26%"}, "mean bond length": {"bar": "missed, with an error in a change of 2.7% among films, against a bar of 2% and 22% for predicting no change", "least_change_taken_as_resolved": "4%"}, "mean coordination number": {"bar": "missed, with an error in a change of 13% (15% among films), against a bar of 10% and 69% for predicting no change", "least_change_taken_as_resolved": "17%"}}}, "atoms_in_the_cell": {"Al": 14, "B": 17, "Li": 15, "O": 54}, "density_g_per_cm3": 2.305, "youngs_modulus_gpa": 59.86, "mean_coordination": 3.674, "mean_bond_length_angstrom": 1.746, "formation_energy_ev_per_atom": -2.762, "bulk_modulus_gpa": 53.341, "shear_modulus_gpa": 22.796, "failures": [], "structure_from_the_learned_potential": {"cubic_cell_side_angstrom": 10.324, "positions_angstrom": {"Al": [[0.684, 1.761, 1.872], [0.395, 6.63, 10.115], [8.846, 2.105, 10.097], [2.935, 6.855, 3.191], [7.282, 8.05, 0.609], [1.466, 1.349, 7.178], [5.038, 4.793, 5.872], [4.344, 1.449, 1.971], [8.551, 8.352, 3.532], [8.854, 3.028, 3.698], [3.223, 9.594, 6.194], [2.679, 9.873, 3.136], [4.759, 9.711, 10.108], [5.588, 5.725, 0.242]], "B": [[5.915, 3.929, 8.289], [5.436, 5.955, 3.178], [9.521, 9.072, 9.693], [7.02, 2.357, 1.68], [1.92, 3.115, 9.133], [7.208, 8.06, 5.859], [3.114, 7.441, 9.917], [3.026, 3.956, 3.043], [2.958, 6.769, 6.0], [5.645, 9.479, 7.256], [9.313, 4.629, 8.807], [0.276, 4.545, 1.959], [2.984, 3.168, 5.45], [9.079, 4.377, 6.254], [9.202, 6.641, 5.51], [9.577, 0.476, 7.947], [9.248, 0.716, 3.646]], "Li": [[7.872, 2.445, 7.157], [7.947, 5.366, 2.082], [1.834, 8.753, 8.332], [5.348, 8.774, 2.669], [0.929, 5.108, 4.514], [7.107, 6.552, 8.051], [5.498, 2.309, 9.808], [0.556, 9.237, 1.717], [3.274, 5.619, 8.433], [7.174, 0.279, 9.408], [1.067, 8.331, 4.502], [6.231, 0.749, 3.914], [4.896, 1.724, 6.864], [2.362, 4.705, 0.818], [2.357, 0.461, 10.246]], "O": [[3.551, 2.972, 2.318], [6.466, 8.389, 6.973], [2.1, 8.269, 2.626], [1.954, 0.574, 1.899], [5.98, 1.913, 2.399], [9.723, 5.912, 8.878], [9.249, 3.778, 9.842], [0.455, 5.706, 1.248], [2.543, 0.08, 7.561], [4.05, 6.524, 10.254], [8.009, 7.555, 2.124], [6.078, 2.619, 7.973], [8.534, 3.537, 5.37], [8.583, 1.213, 8.531], [6.042, 4.926, 7.324], [8.886, 4.09, 7.573], [1.372, 1.995, 8.911], [10.159, 0.907, 6.813], [10.322, 8.302, 0.159], [2.469, 3.775, 4.315], [4.665, 7.121, 3.224], [9.568, 9.766, 3.269], [3.607, 5.671, 6.477], [8.083, 1.225, 4.077], [9.932, 1.143, 0.687], [9.846, 5.479, 5.862], [4.347, 0.029, 3.038], [8.031, 6.96, 6.175], [9.881, 4.515, 3.135], [2.88, 5.229, 2.536], [3.25, 8.806, 9.936], [2.092, 2.691, 6.333], [10.107, 9.66, 8.568], [2.522, 4.178, 9.334], [6.91, 6.658, 9.951], [0.988, 3.448, 1.524], [7.933, 3.235, 2.197], [9.691, 7.411, 4.525], [7.217, 8.672, 4.668], [7.187, 1.906, 0.372], [4.946, 10.097, 6.248], [4.239, 1.008, 0.25], [2.231, 6.711, 4.825], [8.204, 9.151, 9.9], [3.008, 7.927, 6.723], [5.581, 9.894, 8.546], [5.552, 4.251, 9.592], [5.915, 5.499, 1.972], [4.338, 3.151, 5.687], [5.703, 5.311, 4.355], [1.96, 6.937, 9.342], [2.239, 9.883, 4.814], [10.192, 1.76, 3.457], [5.862, 9.014, 0.904]]}}, "structure_relaxed_by_dft": {"cubic_cell_side_angstrom": 10.329, "positions_angstrom": {"Al": [[0.691, 1.765, 1.867], [0.396, 6.637, 10.117], [8.862, 2.098, 10.095], [2.938, 6.863, 3.192], [7.282, 8.049, 0.611], [1.455, 1.353, 7.17], [5.063, 4.791, 5.876], [4.346, 1.461, 1.972], [8.561, 8.35, 3.532], [8.869, 3.04, 3.701], [3.219, 9.605, 6.203], [2.686, 9.886, 3.143], [4.761, 9.718, 10.121], [5.589, 5.721, 0.247]], "B": [[5.919, 3.927, 8.299], [5.446, 5.955, 3.189], [9.522, 9.07, 9.69], [7.028, 2.376, 1.682], [1.896, 3.12, 9.127], [7.209, 8.05, 5.862], [3.116, 7.442, 9.923], [3.018, 3.956, 3.043], [2.97, 6.776, 6.001], [5.641, 9.475, 7.266], [9.317, 4.63, 8.823], [0.286, 4.554, 1.957], [2.984, 3.177, 5.459], [9.093, 4.374, 6.265], [9.212, 6.635, 5.517], [9.576, 0.468, 7.939], [9.249, 0.718, 3.646]], "Li": [[7.865, 2.443, 7.145], [7.945, 5.358, 2.083], [1.835, 8.752, 8.337], [5.362, 8.783, 2.691], [0.937, 5.119, 4.514], [7.101, 6.564, 8.052], [5.504, 2.316, 9.824], [0.557, 9.248, 1.714], [3.275, 5.628, 8.422], [7.168, 0.284, 9.423], [1.066, 8.341, 4.506], [6.22, 0.785, 3.917], [4.874, 1.719, 6.886], [2.394, 4.712, 0.803], [2.348, 0.456, 10.237]], "O": [[3.539, 2.971, 2.315], [6.466, 8.385, 6.979], [2.11, 8.282, 2.629], [1.957, 0.575, 1.902], [5.974, 1.947, 2.394], [9.722, 5.917, 8.886], [9.254, 3.775, 9.857], [0.468, 5.714, 1.241], [2.535, 0.089, 7.57], [4.048, 6.516, 10.264], [8.011, 7.552, 2.125], [6.079, 2.612, 7.983], [8.54, 3.543, 5.373], [8.588, 1.208, 8.534], [6.058, 4.925, 7.333], [8.908, 4.075, 7.584], [1.337, 2.002, 8.904], [10.154, 0.904, 6.798], [0.003, 8.309, 0.154], [2.461, 3.766, 4.317], [4.668, 7.122, 3.241], [9.572, 9.768, 3.275], [3.63, 5.677, 6.47], [8.084, 1.234, 4.075], [9.947, 1.131, 0.681], [9.865, 5.478, 5.874], [4.354, 0.043, 3.043], [8.036, 6.951, 6.182], [9.9, 4.525, 3.139], [2.874, 5.235, 2.544], [3.254, 8.81, 9.942], [2.1, 2.701, 6.355], [10.103, 9.65, 8.552], [2.511, 4.178, 9.317], [6.909, 6.657, 9.959], [0.992, 3.449, 1.52], [7.944, 3.255, 2.204], [9.699, 7.416, 4.535], [7.226, 8.665, 4.671], [7.207, 1.91, 0.376], [4.939, 10.098, 6.258], [4.242, 1.01, 0.254], [2.233, 6.717, 4.828], [8.204, 9.149, 9.908], [3.018, 7.936, 6.728], [5.578, 9.889, 8.557], [5.553, 4.249, 9.603], [5.905, 5.493, 1.975], [4.343, 3.16, 5.688], [5.734, 5.324, 4.37], [1.96, 6.938, 9.342], [2.238, 9.901, 4.821], [10.197, 1.766, 3.446], [5.864, 9.019, 0.91]]}}, "run_times": ["melt and quench on the learned potential PET-MAD-S 1.6 (with VASP's single points, to correct its pressure), 6 runs (100 to 101 atoms): 2,918 to 7,652 s each on 4 vCPUs (AMD EPYC, Intel Xeon).", "r²SCAN+rVV10 relaxation in VASP, 6 runs (100 to 101 atoms): 212 to 447 s each on 16 vCPUs (AMD EPYC).", "r²SCAN response to a field in VASP, 4 runs (100 to 101 atoms): 624 to 2,406 s each on 16 vCPUs (AMD EPYC, Intel Xeon).", "r²SCAN+rVV10 force constants in VASP, 4 runs (100 to 101 atoms): 475 to 832 s each on 16 vCPUs (AMD EPYC).", "r²SCAN+rVV10 elastic constants in VASP, 6 runs (100 to 101 atoms): 535 to 978 s each on 16 vCPUs (AMD EPYC, Intel Xeon).", "HSE06 levels in VASP, 4 runs (100 to 101 atoms): 70 to 147 s each on 16 vCPUs (AMD EPYC, Intel Xeon).", "r²SCAN optical spectrum in VASP, 4 runs (100 to 101 atoms): 249 to 587 s each on 16 vCPUs (AMD EPYC, Intel Xeon)."]}